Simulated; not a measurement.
{"formula": "Sr3(BO3)2", "space_group": "R-3c", "property": "lattice thermal conductivity", "of": {"temperature_K": 300}, "method": {"name": "the phonons' Boltzmann equation with three-phonon, four-phonon and isotope scattering, and wave-like tunnelling between branches, on forces from r²SCAN", "program": "The DFT code, and phono3py 4.13, with our own scripts for the force constants, the four-phonon rates and the isotopes' scattering", "known_error": "In our test of r²SCAN near 300 K on 44 crystals that are bonded in three dimensions, it lay typically 13% above single crystals' measured values and 50% above polycrystals', and one in ten was off by a factor of 2. Our first tests had four-phonon rates from the quartic constants alone. With this record's method, on r²SCAN's or r²SCAN+rVV10's forces from the DFT code, 68 crystals' conductivities near 300 K lay a median of 12% above their measured values, and missed them by a factor of 1.3 on average. Most of those have no molecular ion."}, "notes": ["The conductivity is a mean over directions, for the perfect lattice as it is at 0 K, whether or not that survives to this temperature.", "The force constants were fitted to the forces in 64 randomly displaced supercells, with Born charges found by perturbation theory with r²SCAN.", "The strongest bonds set the cubic forces' share, which says little of a loosely held atom.", "The carriers' medians are weighted by the heat that each mode carries, and that of the free path needn't be the product of the other two. These medians follow whichever modes still carry the heat, so more scattering can raise them.", "Branches are counted from the lowest at each wavevector.", "The phonons' mesh has 375 wavevectors, and a listed mode's share of the heat is that of all its equivalent wavevectors together. The modes nearest Γ also stand for the longer waves that the mesh misses, so their shares, and those of the lowest frequencies, depend on the mesh. The four-phonon rates are sampled at random, so the lifetime and share of a mode that is scattered mostly that way can be far off.", "Tunnelling between branches is in the conductivity, and is left out of the shares of the heat and of the medians.", "The grains' walls are taken to scatter every phonon. The values by axis within one grain have the bulk crystal's tunnelling.", "Wavevectors q are in the reciprocal axes of the conventional cell.", "The remaining notes are on the crystal's structure and ground state.", "The gap in r²SCAN is typically 20 to 30% too narrow, by our tests."], "structure": {"cell": {"a": 9.055, "c": 12.534}, "sites": [["Sr", "18e", 0.3547, 0, 0.25], ["B", "12c", 0, 0, 0.1156], ["O", "36f", 0.01, 0.1581, 0.3857]], "relaxed_in": "r²SCAN", "starting_structure": "a measured one from the Crystallography Open Database"}, "values": {"conductivity_W_per_m_K": 1.4, "conductivity_by_axis_W_per_m_K": {"a": 1.4, "b": 1.4, "c": 1.4}, "isotopically_pure_conductivity_W_per_m_K": null, "conductivity_in_100_nm_grains_W_per_m_K": 1.4, "conductivity_by_axis_within_one_100_nm_grain_W_per_m_K": {"a": 1.4, "b": 1.4, "c": 1.3}, "frequency_below_which_heat_is_carried_in_100_nm_grains_cm-1": {"50%": 103, "90%": 294}, "percent_of_heat_by_the_lowest_three_branches_in_100_nm_grains": 29, "lattice_thermal_diffusivity_mm2_per_s": 0.66, "isochoric_heat_capacity_MJ_per_m3_K": 2.14, "heat_carriers": {"median_free_path_nm": 2.1, "median_speed_km_per_s": 2.0, "median_lifetime_ps": 1.2, "percent_of_heat_capacity_that_carries_half_the_heat": 6.2}, "frequency_below_which_heat_is_carried_cm-1": {"50%": 99, "90%": 293}, "percent_of_heat_by_frequency_cm-1": {"0 to 50": 21, "50 to 100": 30, "100 to 150": 16, "150 to 200": 13, "200 to 250": 8, "250 to 300": 4, "300 to 350": 4, "over 350": 5}, "percent_of_heat_by_branch": {"1": 9, "2": 15, "3": 6, "4": 4, "5": 11, "6": 3, "7 to 66": 52}, "modes_that_carry_the_most_heat": [{"branch": 5, "at": "q = (1/5, 0, 0)", "equivalent_wavevectors": 6, "frequency_cm-1": 57, "speed_km_per_s": 5.9, "lifetime_ps": 2.4, "percent_of_heat": 4.0}, {"branch": 2, "at": "q = (1/5, 0, 0)", "equivalent_wavevectors": 6, "frequency_cm-1": 28, "speed_km_per_s": 3.3, "lifetime_ps": 7.8, "percent_of_heat": 4.0}, {"branch": 2, "at": "q = (0, 1/5, 1/5)", "equivalent_wavevectors": 6, "frequency_cm-1": 31, "speed_km_per_s": 3.1, "lifetime_ps": 4.6, "percent_of_heat": 1.8}, {"branch": 1, "at": "q = (1/5, 0, 1/5)", "equivalent_wavevectors": 6, "frequency_cm-1": 26, "speed_km_per_s": 3.1, "lifetime_ps": 3.9, "percent_of_heat": 1.5}, {"branch": 5, "at": "q = (0, 1/5, 1/5)", "equivalent_wavevectors": 6, "frequency_cm-1": 59, "speed_km_per_s": 4.5, "lifetime_ps": 1.4, "percent_of_heat": 1.1}, {"branch": 3, "at": "q = (0, 0, 1/5)", "equivalent_wavevectors": 2, "frequency_cm-1": 23, "speed_km_per_s": 4.2, "lifetime_ps": 6.5, "percent_of_heat": 1.1}, {"branch": 5, "at": "q = (1/5, 0, 1/5)", "equivalent_wavevectors": 6, "frequency_cm-1": 66, "speed_km_per_s": 4.7, "lifetime_ps": 1.2, "percent_of_heat": 1.0}, {"branch": 2, "at": "q = (1/5, 0, 1/5)", "equivalent_wavevectors": 6, "frequency_cm-1": 27, "speed_km_per_s": 2.9, "lifetime_ps": 3.0, "percent_of_heat": 1.0}], "heat_capacity_weighted_anharmonic_linewidth_percent_of_frequency": 3.6, "cubic_forces_at_classical_thermal_displacements_percent_of_harmonic": 14, "four_phonon_percent_of_heat_carrying_phonons_scattering": 19, "tunnelling_percent_of_conductivity": 33}, "ground_state": {"method": "r²SCAN", "program": "dft", "energy_above_hull_meV_per_atom": 0, "magnetic_order": "none"}, "notes_on_the_results": {"notes": ["The isotopes' scattering is by Tamura's formula, with each atom's density of modes from our own sum over 15,151 wavevectors, in place of phono3py's widths.", "The four-phonon rates are our own sum of the golden rule. Beside the quartic constants, their amplitude has the cubic ones in second order, which cancel much of the quartic term where stiff bonds swing.", "Resonances, which the three-phonon rates already count, are subtracted from the four-phonon ones, and a rate that then falls below zero is set to zero.", "The isotopically pure conductivity isn't given, since it's sensitive to the four-phonon rates. A mode whose rate is set to zero may be left with hardly any scattering but the isotopes'.", "The conductivity would be 20% higher without four-phonon scattering, and 1% lower in the relaxation-time approximation.", "Our own correction for the longest sound waves, which phono3py's mesh samples poorly, gives 5% of the conductivity.", "Tunnelling isn't calculated again for the mean values without four-phonon scattering and in grains, but is held at 0.47 W/(m K).", "By the fitted force constants, the lowest optical mode at Γ is 48 cm⁻¹, with 79% of its kinetic energy on Sr and 20% on O; and the lowest mode of the waves that double the cell, at q = (0, 1/2, 1), is 41 cm⁻¹, with 56% of its kinetic energy on Sr and 40% on O.", "A separate calculation of its harmonic spectrum, by frozen waves, found no imaginary mode at its own wavevectors."]}, "run_times": {"this_property": ["Drawing of randomly displaced supercells: 2 s on 4 vCPUs (AMD EPYC).", "r²SCAN single point, 62 runs: from 10 s (66 atoms, 2×2×2 k-mesh) to 33 s (110 atoms, 2×2×2 k-mesh) on 16 vCPUs, summing to 16 min.", "r²SCAN single point, 6 runs (66 atoms, 4 k-points): 16 to 21 s each on 4 vCPUs (AMD EPYC), summing to 1.8 min.", "r²SCAN DFPT permittivity and Born charges with their ground state (22 atoms, 32 k-points, further k-points of its own for the field's response): 10 s on 16 vCPUs (AMD EPYC).", "phono3py and our own script, phonon Boltzmann transport with three-phonon scattering and randomly sampled four-phonon processes, after a fit of force constants to given forces (22 atoms, 375 three-phonon q-points): 18 min on 16 vCPUs (Intel Xeon).", "Together these used 9.2 vCPU-hours."]}}